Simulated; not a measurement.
{"formula": "Co3InSnS2", "space_group": "R-3m", "property": "point defect", "of": {"defect": "In vacancy"}, "method": {"name": "r²SCAN supercell at one k-point, searched from several starting structures in PBEsol, corrected for its size, and set against HSE06's band edges", "program": "VASP 6.6.1, with our DFT code for the band edges and the permittivity, and pydefect 0.10.1 for the correction", "known_error": "This sort of defect wasn't checked systematically, but donors' levels deeper than 0.1 eV were 0.4 eV from measured ones on average, and anion vacancies' 0.6 eV; formation energies were 0.5 eV off for Schottky and Frenkel pairs, nearly all in halides, and a like calculation of neutral oxygen vacancies was 0.8 eV off."}, "notes": ["Charges from +3 to −3 were calculated, in a supercell of 56 atoms whose images lie 10.5 Å apart. There, at one mean-value k-point, away from Γ, VASP relaxed eleven defect structures with PBEsol, and then, with r²SCAN, the best at each charge that the defect held. A relaxation stops, often at its first step in the second functional, once it is predicted to gain under 4 meV more in the first or 8 meV in the second, and that gain is counted. One that runs out of steps may have up to 50 meV left. The size correction (after Kumagai and Oba) uses a static permittivity of 51 to 52 by axis.", "This method can miss carriers that trap themselves on low-spin Co in its oxides, so it may miss one on Co here, and a shallow level may in truth be deep.", "HSE06 may make the gap of a non-magnetic compound of Co far too wide, as it does pyrite's by over 1 eV, so levels may lie nearer one edge or both than is given. The edges' error also passes into the formation energies of charged states, and of those with a shallow or localised carrier.", "The remaining notes are on the crystal's structure and ground state.", "r²SCAN puts the magnetic metals Cr, Fe and Co too low in energy beside many of their compounds, so this crystal's energy above the hull may be too high."], "caution": "Some of these results are doubtful; see the notes after them.", "values": {"host_band_gap_eV": 0.72, "stable_charges": [0, -1, -2, -3], "transition_levels": [{"charges": "0/-1", "above_valence_band_eV": 0.01, "below_conduction_band_eV": 0.71, "kind": "shallow acceptor"}, {"charges": "-1/-2", "above_valence_band_eV": 0.02, "below_conduction_band_eV": 0.7, "kind": "shallow acceptor"}, {"charges": "-2/-3", "above_valence_band_eV": 0.04, "below_conduction_band_eV": 0.67, "kind": "shallow acceptor"}], "formation_energy_with_fermi_level_at_valence_band_top_eV": {"0": 3.6, "-1": 3.61, "-2": 3.63, "-3": 3.67}, "formation_energy_with_fermi_level_in_mid_gap_eV": 2.59, "growth_for_these_energies": {"favours_the_defect": "most", "chemical_potentials_from_elements_at_0_K_eV": {"In": -0.45}, "in_equilibrium_with": ["the phases into which the crystal would decompose, in its place", "elemental Co", "solid CoS from our own calculations", "solid Co₂Sn₃S₃ from Alexandria", "solid In₄SnS₄ from the Materials Project"]}}, "structure": {"cell": {"a": 5.252, "c": 13.528}, "sites": [["Co", "9d", 0.5, 0, 0.5], ["In", "3a", 0, 0, 0], ["Sn", "3b", 0, 0, 0.5], ["S", "6c", 0, 0, 0.279]], "relaxed_in": "r²SCAN", "starting_structure": "a calculated one from the Materials Project"}, "ground_state": {"method": "r²SCAN", "program": "our DFT code", "energy_above_hull_meV_per_atom": 34, "magnetic_order": "none"}, "notes_on_the_results": {"notes": ["Aligned by the mean electrostatic potential, HSE06's valence-band top lies 0.36 eV below r²SCAN's, and its conduction-band bottom 0.12 eV above r²SCAN's, whose gap is 0.24 eV with the supercell's settings. These values leave out spin–orbit coupling, which hardly changes the ground state's gap. Unless it is said below, a deep level stays put while those edges move, so its depth changes by that edge's shift.", "The level (0/−1) is shallow: no deeper state of its hole was found by a search that began in PBEsol, and a hydrogen-like model with a calculated band mass of 0.96 free-electron masses binds it by under 0.01 eV. The level (−1/−2) is shallow: no deeper state of its hole was found by a search that began in PBEsol, and a hydrogen-like model with a calculated band mass of 0.96 free-electron masses binds it by roughly 0.019 eV. The level (−2/−3) is shallow: no deeper state of its hole was found by a search that began in PBEsol, and a hydrogen-like model with a calculated band mass of 0.96 free-electron masses binds it by roughly 0.044 eV.", "At a charge of −3, its 6 nearest Co (at first 2.72 Å away) move about 0.1 Å outwards, and its 6 nearest S (at first 3.12 Å away) move about 0.1 Å inwards.", "These energies put the crystal 34 meV per atom above its competing phases of other formulas, so it is taken as level with them, which narrows the chemical potentials' range or fixes them.", "The remaining notes are on the crystal's structure and ground state.", "In r²SCAN, a gap as narrow as this crystal's is often half the real one, or less."]}, "run_times": {"this_property": ["Our DFT code, r²SCAN single point (7 atoms, 108 k-points): 7 s on 4 vCPUs (AMD EPYC).", "Our DFT code, HSE06 single point with band energies, 2 runs (7 atoms, 5×5×5 k-mesh): 35 s (bands at 3 k-points) and 49 s (bands at 5 k-points) on 16 vCPUs (AMD EPYC).", "Our DFT code, HSE06 single point (7 atoms, 5×5×5 k-mesh): 21 s on 16 vCPUs (AMD EPYC).", "Our DFT code, r²SCAN single point with band energies (7 atoms, 6×6×6 k-mesh, bands at 4 k-points): 7 s on 4 vCPUs (AMD EPYC).", "Our DFT code, r²SCAN DFPT Γ-point phonons, permittivity and Born charges with their ground state (7 atoms, 7×7×7 k-mesh, further k-points of its own for the field's response): 45 s on 16 vCPUs (AMD EPYC).", "pydefect, finite-size charge corrections, 12 runs: 2 to 4 s each on 4 vCPUs, summing to 29 s.", "Its runs, timed or not, include those on the perfect crystal, and any on an element, but not those behind its hull of competing phases."]}}